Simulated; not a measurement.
{"step": "C2H2* → 2 CH*", "face": "ScSi(010)", "about": "Part of a network of reactions for the thermal atomic layer deposition of ScSi on itself. The slab was cut from the crystal at rev-vdW-DF2's lattice (a = 3.975, b = 9.870, c = 3.658 Å), and is 7.6 Å thick, with its lowest 50% of atoms held and Sc and Si outermost. In rev-vdW-DF2 it had the lowest surface energy of 26 endings of 9 low-index faces that aren't polar, each in its smallest cell, at chemical potentials midway between those of the film's equilibria with its two neighbouring solids. In rev-vdW-DF2's tests of this slab with Cl, CO and an adatom, a finer k-mesh than the energies' moved an energy of adsorption by up to 0.01 eV (0.6%), a wider cell (where the site was the same) by 0.007 eV (0.3%), and more held layers by 0.02 eV (1.1%), where the percentages are of those energies' mean size. Its low work function can bring the program's warning of density in the vacuum, but 7.5 Å more vacuum moved the energies of HN(CH₃)₂, CH₃ and Br by at most 0.001 eV (0.1% of their binding).", "method": "Plane-wave PAW DFT in our DFT code. rev-vdW-DF2 made the structures and vibrations, from starts that learned potentials proposed, and r²SCAN+rVV10, optB88-vdW and RPBE are single points on those structures. optB88-vdW is close kin to rev-vdW-DF2, so their agreement shows little, and RPBE has no dispersion, so it binds large fragments too weakly. A star marks what is adsorbed. Each fragment is alone in its cell on a clean face, where a film that grows is crowded and rough. Energies are electronic, with no zero-point energy unless they say so. The slab is Sc32Si32, with its lowest 32 atoms held, in a cell of 1.16 nm² by 22.5 Å, with a dipole correction. Its k-mesh is 2×2 shifted for structures and 3×3 for energies, which are extrapolated from a Gaussian smearing of 0.2 eV. Each energy had a search for lower electronic states. rev-vdW-DF2's also tested for a magnet, and the other methods have spin only where it found one. Wavenumbers are with the slab held still, so by the reduced mass the stretch of a bond to one of its atoms is too low, by up to about half where that atom is much the lighter. Reactants and products are each at their lowest found, and apart, from runs that aren't among those timed here. Free molecules and solids were relaxed in rev-vdW-DF2 too, in cells and meshes of their own, and each method has one cutoff for them and the slab. Atoms count as bonded within 1.22 times the sum of their covalent radii plus 0.1 Å, and hollows of different stacking aren't told apart.", "search": "The learned potential PET-MAD began 18 scans and 40 guesses with the bonds half made, and refined the lowest, which it also tried at 24 other places. Another learned potential climbed from 32 copies of the lowest tops. DFT tried 4 of the lowest paths, and a lower one may exist. Moves between sites and conformers are taken to be faster than the step. One calculator jumped between all these structures, which is the likely cause of any warning on its trajectory's energy.", "known_errors": ["Against 15 barriers of small molecules on Ru, Rh, Ir and NiAl, derived from measurements (three are those of functionals that match molecular beams, one of them RPBE), the mean absolute error was 0.41 eV (46% of the mean size) in rev-vdW-DF2, 0.50 (55%) in r²SCAN+rVV10, 0.35 (39%) in optB88-vdW and 0.16 (18%) in RPBE. On average rev-vdW-DF2 put the 7 from the gas 0.56 eV (77%) too low, the 5 splittings on the surface 0.29 eV (31%) too low and the 3 recombinations 0.28 eV (22%) too high. In rev-vdW-DF2, 29 differences between them of over 0.2 eV (0.87 on average) were 58% off, and 86% had the right sign. So rev-vdW-DF2 missed our pass mark (0.2 eV and 25%, with differences under 50% off and 85% right in sign). RPBE met it. Trends between faces are barely tested. No measured case had a halogen, a precursor or a large ligand, or was on Mo or a silicide.", "A random 162 steps were searched again on PET-MAD alone, about three times as hard and from another seed. In rev-vdW-DF2 its top was over 0.1 eV lower (about 14% of a typical barrier) in 24, and that much higher in 11. Only 10 of the lower ones were converged saddles that lead to the products, and those were at most 0.5 eV lower.", "As a test of the program alone, VASP made r²SCAN+rVV10 single points on the same structures for 1099 steps of smaller fragments without spin. Its barriers differed from our DFT code's by a mean 0.004 eV (0.6% of their mean size), and by at most 0.03."], "outcome": "The top is a saddle that was converged on DFT's forces, with a negative curvature along its mode. DFT relaxations from its two sides gave the structures before and after it. Those could stop at 0.05 eV/Å, so either may be a shelf and no true minimum.", "top_above_the_reactants_eV": {"rev-vdW-DF2": 1.36, "r²SCAN+rVV10": 1.36, "optB88-vdW": 1.31, "RPBE": 1.36, "range": "0.05 eV, 4% of their mean size (0.05 eV without RPBE)"}, "top_above_the_free_molecule_eV": {"rev-vdW-DF2": -0.73, "r²SCAN+rVV10": -0.85, "optB88-vdW": -0.73, "RPBE": -0.04, "range": "0.81 eV, 138% of their mean size (0.12 eV without RPBE)", "signs": "agree"}, "reaction_energy_eV": {"rev-vdW-DF2": 0.28, "r²SCAN+rVV10": 0.15, "optB88-vdW": 0.2, "RPBE": 0.19, "range": "0.13 eV, 63% of their mean size (0.13 eV without RPBE)", "signs": "agree"}, "rates": {"about": "By transition-state theory, at kT/h over the highest in free energy of the top and the two sides, with no tunnelling, diffusion or count of equivalent paths. Where two fragments meet, a constant is per site, and is to be multiplied by both coverages. The adsorbate's atoms vibrate harmonically on a rigid slab, with imaginary modes and those under 50 cm⁻¹ raised to that, which understates the entropy of what is loosely bound.", "°C": [200, 300, 400], "forward": {"rev-vdW-DF2_zero_point_change_to_the_top_eV": -0.14, "rev-vdW-DF2_prefactor_over_the_top_at_300_°C_per_s": "2.6e+13", "log10_rate_constant_per_s": {"rev-vdW-DF2": [0.2, 2.6, 4.3], "r²SCAN+rVV10": [0.2, 2.6, 4.3], "optB88-vdW": [0.8, 3.1, 4.7], "RPBE": [0.3, 2.7, 4.4], "range": [0.6, 0.5, 0.4], "range_without_RPBE": [0.6, 0.5, 0.4]}}, "backward": {"rev-vdW-DF2_zero_point_change_to_the_top_eV": -0.01, "rev-vdW-DF2_prefactor_over_the_top_at_300_°C_per_s": "6.6e+12", "log10_rate_constant_per_s": {"rev-vdW-DF2": [1.3, 3.4, 4.8], "r²SCAN+rVV10": [-0.1, 2.2, 3.8], "optB88-vdW": [1.0, 3.1, 4.5], "RPBE": [0.4, 2.6, 4.1], "range": [1.4, 1.2, 1.0], "range_without_RPBE": [1.4, 1.2, 1.0]}}, "from_the_gas": {"about": "Of an ideal gas that is trapped at every collision, and then either leaves or takes this step, on 15 sites a nm².", "collisions_per_site_and_s_at_10_Pa": [16000.0, 14000.0, 13000.0], "log10_chance_per_collision": {"rev-vdW-DF2": [0.0, 0.0, 0.0], "r²SCAN+rVV10": [0.0, 0.0, 0.0], "optB88-vdW": [0.0, 0.0, 0.0], "RPBE": [-2.4, -2.5, -2.5], "range": [2.4, 2.5, 2.5], "range_without_RPBE": [0.0, 0.0, 0.0]}}}, "in_rev-vdW-DF2": {"apart": {"C2H2*": "C to 2 Sc and 1 Si (×2)", "CH*": "C to 2 Sc and 1 Si"}, "along_the_path": {"before": {"eV_against_the_top_on_the_structures_mesh": -1.35, "parting_C1–C3_Å": 1.45, "bonded": "C to 2 Sc and 1 Si (×2)"}, "top": {"eV_against_the_top_on_the_structures_mesh": 0.0, "parting_C1–C3_Å": 2.27, "bonded": "C to 2 Sc and 1 Si (×2)"}, "after": {"eV_against_the_top_on_the_structures_mesh": -1.08, "parting_C1–C3_Å": 3.93, "bonded": "C to 2 Sc and 1 Si (×2)"}}, "at_the_top": {"bonds_to_the_slab_Å": {"C1–Si(s)": [1.95], "C1–Sc(s)": [2.23, 2.25], "C3–Si(s)": [1.85], "C3–Sc(s)": [2.34, 2.53]}, "own_bonds_Å": {"C1–H2": 1.1, "C3–H4": 1.1}, "bader_charge_e": -2.72, "bader_charges_e": {"C1": -1.28, "H2": 0.02, "C3": -1.45, "H4": -0.01}, "work_function_eV": {"clean": 2.93, "with_it": 3.11}, "d_band_centre_of_the_bonded_atoms_when_clean_eV": 1.38, "largest_move_of_a_slab_atom_Å": 0.37, "wavenumbers_cm-1": "377i 199 275 308 452 484 562 617 694 754 2936 2967", "structure_Å": "C1 0.00 0.00 1.11; H2 -0.07 -0.29 2.18; C3 1.81 1.37 1.00; H4 1.50 1.95 1.89; Si(s) -0.83 -0.95 -0.37; Sc(s) 1.85 -0.78 0.09; Sc(s) -0.97 1.71 0.07; Si(s) 1.61 1.82 -0.78; Sc(s) 4.14 1.70 0.09"}}, "notes": ["No barrier was sought between the gas and its adsorbed state."], "run_times": ["a search for a fragment's poses with the learned potential PET-MAD (68 atoms): 271 s on 16 vCPUs (Intel Xeon).", "a search for a step's saddles with the learned potential PET-MAD (68 atoms): 445 s on 16 vCPUs (Intel Xeon).", "rev-vdW-DF2 search for a saddle and its ends in our DFT code, with the learned potential PET-MAD choosing the steps, 2 runs (68 atoms): 258 to 572 s each on 16 vCPUs (AMD EPYC).", "rev-vdW-DF2 relaxation of a slab in our DFT code (64 atoms): 66 s on 16 vCPUs (Intel Xeon).", "rev-vdW-DF2 single point on a slab in our DFT code, with a search for lower electronic states, 3 runs (64 to 68 atoms): 38 to 219 s each on 16 vCPUs (AMD EPYC, Intel Xeon).", "r²SCAN+rVV10 single point on a slab in our DFT code, with a search for lower electronic states, 2 runs (64 to 68 atoms): 133 to 267 s each on 16 vCPUs (Intel Xeon).", "optB88-vdW single point on a slab in our DFT code, with a search for lower electronic states, 2 runs (64 to 68 atoms): 47 to 57 s each on 16 vCPUs (AMD EPYC).", "RPBE single point on a slab in our DFT code, with a search for lower electronic states, 2 runs (64 to 68 atoms): 31 to 60 s each on 16 vCPUs (AMD EPYC, Intel Xeon).", "searches for saddles and their ends with a learned potential, and not DFT (68 atoms): 16 s on one shared H100.", "rev-vdW-DF2 force constants of an adsorbate by finite differences in our DFT code (68 atoms): 549 s on 16 vCPUs (Intel Xeon)."]}